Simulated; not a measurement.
{"conductor": "WSi2 (C11b)", "space_group": "I4/mmm (139)", "shape": "a free-standing (001) film with both faces ending in Si that, as cut, lies 1.29 Å above the next layer, of W", "atoms_in_the_bare_cut's_repeat": "WSi2", "nominal_thickness_nm_at_r²SCAN's_lattice": 0.39, "series": ["The (001) films of WSi2 (C11b) with both faces ending in Si that, as cut, lies 1.29 Å above the next layer, of W"], "about": "The ballistic conductance counts the channels that are open along the current, with the atoms at rest. It's the most that this perfect periodic structure could pass, with ideal contacts, and isn't a resistivity: a real line conducts far less once it's longer than a mean free path, and roughness can scatter its surface's states most.", "method": "Plane-wave PAW DFT in VASP, in r²SCAN, PBEsol, RPBE and PBEsol+SOC, at 450 eV, with the datasets Si and W_sv, about 15 Å of vacuum and no dipole correction. The structure is r²SCAN's, and in PBEsol and RPBE it's scaled evenly to that method's own bulk volume, without being relaxed again. PBEsol+SOC adds spin–orbit coupling to PBEsol's converged potential, without further self-consistency. The self-consistent run, which gives the work function, has a Gaussian smearing of 0.06 eV, and k-points that span 60 Å or more. In its fixed potential we took the bands and their slopes at 492 k-points in r²SCAN, on a mesh that is 2 times as fine near the Fermi level. Our own script then continued each level linearly across its cell of that mesh, found the chemical potential at 300 K, and averaged the number of open channels over the electrons' energies. The bulk's values are calculated likewise, along the same direction. The nominal thickness is that of a layer that holds the conductor's atoms at the bulk's mean volume for an atom. The excess energy is at 0 K, over as much of the bulk crystal as its atoms make. 1 fΩ m² is 10⁻¹⁵ Ω m², and one quantum is 77.5 µS.", "structure_found_by": "It's a flat cut through the crystal. It keeps r²SCAN's bulk lattice along its plane, in the shortest repeat. PBEsol relaxed all its atoms, both as cut and from a shaken start with no symmetry. The shaken one ended no lower, to within 4 meV, so r²SCAN then relaxed the other. Longer repeats and other packings weren't searched, so it needn't be the lowest form, and a real film might reconstruct or break up. r²SCAN's relaxation has 0.1 eV of smearing, and k-points that span 40 Å or more. With those it also tried a start with parallel moments. No moment of 0.1 μB stayed that lowers the cell by 3 meV, so the final runs start with no spin.", "tests": "Our sums gave free electrons' exact conductance within 1% in one, two and three dimensions, but they can miscount at a node or a small gap, usually upwards, unless the mesh there is very fine. Several metals' bulk conductances are within about 1% of those that a second code, our DFT code, gave by another method, and CoSi's and CuAl2's within 3%. A finer mesh moved most tested bulks' by at most about 1%. In seven films, of Cu, Ru, Mo, NiAl, MoP, CoSi and NbAs, a cutoff of 600 eV, 5 Å more vacuum, denser k-points or a finer mesh for the bands moved r²SCAN's conductance by at most 1.1%, its excess energy by 0.4% and its work function by 0.03 eV (0.7%). ", "lab_check": "The conductance hasn't been checked against measurements. The work functions missed our check, on 24 clean faces of ten elements, in films of 1.5 nm or more, against Derry, Kern and Worth's recommended values (as arXiv:1902.07811 quotes them). On average r²SCAN's were 0.28 eV (5.9%) off, PBEsol's 0.20 eV (4.2%) and RPBE's 0.41 eV (8.7%), mostly too low, where our mark was 5%. Their changes between faces were 38 to 43% off, against a mark of 35%, though about 89% had the right sign.", "doubts": ["Some of these results are doubtful; see the notes after them."], "results": {"r²SCAN": {"ballistic_conductance_along": {"[010]": {"in_quanta_of_2e2_over_h_per_nm_of_width": 7.49, "per_area_of_the_cross_section_per_fOhm_m2": 1.49, "the_bulk's_per_fOhm_m2": 0.129, "over_the_bulk's": 11.6, "quanta_with_the_chemical_potential_shifted_by_eV": {"-0.2": 7.37, "-0.1": 8.03, "+0.1": 7.45, "+0.2": 7.69}, "conductivity_over_the_bulk's_if_all_states_had_one_lifetime": 8.99}, "[110]": {"in_quanta_of_2e2_over_h_per_nm_of_width": 7.21, "per_area_of_the_cross_section_per_fOhm_m2": 1.43, "the_bulk's_per_fOhm_m2": 0.131, "over_the_bulk's": 10.9, "quanta_with_the_chemical_potential_shifted_by_eV": {"-0.2": 7.09, "-0.1": 7.68, "+0.1": 7.14, "+0.2": 7.16}, "conductivity_over_the_bulk's_if_all_states_had_one_lifetime": 8.99}}, "density_of_states_at_the_chemical_potential_per_eV_and_atom_of_the_conductor": 0.914, "the_bulk's_density_of_states": 0.0638, "work_function_eV": 4.57, "excess_energy_eV_per_atom": 1.113, "excess_energy_per_nominal_surface_J_m2": 2.59}, "PBEsol": {"lengths_scaled_by": 0.9988, "ballistic_conductance_along": {"[010]": {"in_quanta_of_2e2_over_h_per_nm_of_width": 7.85, "per_area_of_the_cross_section_per_fOhm_m2": 1.56, "the_bulk's_per_fOhm_m2": 0.136, "over_the_bulk's": 11.5, "quanta_with_the_chemical_potential_shifted_by_eV": {"-0.2": 6.82, "-0.1": 8.24, "+0.1": 7.5, "+0.2": 8.04}, "conductivity_over_the_bulk's_if_all_states_had_one_lifetime": 8.5}, "[110]": {"in_quanta_of_2e2_over_h_per_nm_of_width": 7.55, "per_area_of_the_cross_section_per_fOhm_m2": 1.5, "the_bulk's_per_fOhm_m2": 0.138, "over_the_bulk's": 10.9, "quanta_with_the_chemical_potential_shifted_by_eV": {"-0.2": 6.58, "-0.1": 7.96, "+0.1": 7.12, "+0.2": 7.26}, "conductivity_over_the_bulk's_if_all_states_had_one_lifetime": 8.5}}, "density_of_states_at_the_chemical_potential_per_eV_and_atom_of_the_conductor": 1.2, "the_bulk's_density_of_states": 0.073, "work_function_eV": 4.54, "excess_energy_eV_per_atom": 1.153, "excess_energy_per_nominal_surface_J_m2": 2.69}, "RPBE": {"lengths_scaled_by": 1.0097, "ballistic_conductance_along": {"[010]": {"in_quanta_of_2e2_over_h_per_nm_of_width": 7.36, "per_area_of_the_cross_section_per_fOhm_m2": 1.45, "the_bulk's_per_fOhm_m2": 0.131, "over_the_bulk's": 11.1, "quanta_with_the_chemical_potential_shifted_by_eV": {"-0.2": 7.41, "-0.1": 7.89, "+0.1": 7.45, "+0.2": 7.94}, "conductivity_over_the_bulk's_if_all_states_had_one_lifetime": 8.69}, "[110]": {"in_quanta_of_2e2_over_h_per_nm_of_width": 7.09, "per_area_of_the_cross_section_per_fOhm_m2": 1.4, "the_bulk's_per_fOhm_m2": 0.133, "over_the_bulk's": 10.5, "quanta_with_the_chemical_potential_shifted_by_eV": {"-0.2": 7.11, "-0.1": 7.53, "+0.1": 7.06, "+0.2": 7.17}, "conductivity_over_the_bulk's_if_all_states_had_one_lifetime": 8.69}}, "density_of_states_at_the_chemical_potential_per_eV_and_atom_of_the_conductor": 0.995, "the_bulk's_density_of_states": 0.0739, "work_function_eV": 4.48, "excess_energy_eV_per_atom": 0.98, "excess_energy_per_nominal_surface_J_m2": 2.24}, "PBEsol+SOC": {"lengths_scaled_by": 0.9988, "ballistic_conductance_along": {"[010]": {"in_quanta_of_2e2_over_h_per_nm_of_width": 6.46, "per_area_of_the_cross_section_per_fOhm_m2": 1.28, "the_bulk's_per_fOhm_m2": 0.131, "over_the_bulk's": 9.79, "quanta_with_the_chemical_potential_shifted_by_eV": {"-0.2": 6.59, "-0.1": 7.11, "+0.1": 5.0, "+0.2": 5.18}, "conductivity_over_the_bulk's_if_all_states_had_one_lifetime": 6.29}, "[110]": {"in_quanta_of_2e2_over_h_per_nm_of_width": 5.79, "per_area_of_the_cross_section_per_fOhm_m2": 1.15, "the_bulk's_per_fOhm_m2": 0.132, "over_the_bulk's": 8.72, "quanta_with_the_chemical_potential_shifted_by_eV": {"-0.2": 6.05, "-0.1": 6.37, "+0.1": 4.45, "+0.2": 4.63}, "conductivity_over_the_bulk's_if_all_states_had_one_lifetime": 6.29}}, "density_of_states_at_the_chemical_potential_per_eV_and_atom_of_the_conductor": 1.18, "the_bulk's_density_of_states": 0.073}}, "agreement_on_the_conductance_per_area": {"[010]": {"range_across_methods_as_percent_of_their_mean": 19, "it_is": "above the bulk's in every method"}, "[110]": {"range_across_methods_as_percent_of_their_mean": 26, "it_is": "above the bulk's in every method"}}, "inside_the_film": {"about": "In r²SCAN. The shares of the conductance along [010] weigh each state by its projections on the atoms' spheres, which favour d orbitals.", "layers": 3, "spacings_of_the_top_layers_in_the_bulk_and_here_A": [[1.288, 1.233], [1.288, 1.233]], "percent_of_the_conductance_by_layer_from_the_top": [["Si", 15.1], ["W", 69.8], ["Si", 15.1]]}, "structure_in_r²SCAN": {"repeat_A": [[3.2138, 0.0, 0.0], [0.0, 3.2138, 0.0]], "currents'_directions": {"[010]": [1.0, 0.0, 0.0], "[110]": [0.707, -0.707, 0.0]}, "atoms_A": [["Si", 0.0, 0.0, 7.567], ["W", 1.607, 1.607, 8.8], ["Si", 0.0, 0.0, 10.033]]}, "notes_on_the_results": {"doubts": ["A start with moments didn't settle or gave no result, so a lower magnetic state may be missed."]}, "run_times": ["r²SCAN relaxation of a bulk crystal, in VASP, 2 runs (3 atoms): 59 to 133 s each on 16 vCPUs (AMD EPYC, Intel Xeon).", "r²SCAN bands of a bulk crystal, in VASP (3 atoms): 1,541 s on 32 vCPUs (Intel Xeon).", "PBEsol relaxation of a bulk crystal, in VASP, 2 runs (3 atoms): 16 to 63 s each on 16 vCPUs (AMD EPYC, Intel Xeon).", "PBEsol bands of a bulk crystal, in VASP (3 atoms): 377 s on 32 vCPUs (Intel Xeon).", "RPBE relaxation of a bulk crystal, in VASP, 2 runs (3 atoms): 25 to 100 s each on 16 vCPUs (AMD EPYC, Intel Xeon).", "RPBE bands of a bulk crystal, in VASP (3 atoms): 729 s on 32 vCPUs (AMD EPYC).", "PBEsol bands with spin–orbit coupling of a bulk crystal, in VASP (3 atoms): 2,118 s on 32 vCPUs (Intel Xeon).", "PBEsol relaxation of a film, in VASP, 2 runs (3 atoms): 20 to 65 s each on 16 vCPUs (AMD EPYC, Intel Xeon).", "r²SCAN relaxation of a film, in VASP (3 atoms): 53 s on 16 vCPUs (Intel Xeon).", "r²SCAN single point of a film, in VASP, 2 runs (3 atoms): 227 to 347 s each on 16 vCPUs (AMD EPYC, Intel Xeon).", "r²SCAN bands of a film, in VASP (3 atoms): 604 s on 16 vCPUs (AMD EPYC).", "r²SCAN single point of a bulk crystal, in VASP (3 atoms): 117 s on 16 vCPUs (AMD EPYC).", "PBEsol bands of a film, in VASP (3 atoms): 259 s on 16 vCPUs (AMD EPYC).", "PBEsol single point of a bulk crystal, in VASP (3 atoms): 54 s on 16 vCPUs (AMD EPYC).", "RPBE bands of a film, in VASP (3 atoms): 171 s on 16 vCPUs (AMD EPYC).", "RPBE single point of a bulk crystal, in VASP (3 atoms): 61 s on 16 vCPUs (Intel Xeon).", "PBEsol bands with spin–orbit coupling of a film, in VASP (3 atoms): 660 s on 16 vCPUs (AMD EPYC)."]}